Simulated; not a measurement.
{"material": "amorphous Bi₆₉Al₂₁Si₁₀ oxide", "nominal_atomic_percent": {"Al": 8.24, "Bi": 27.06, "O": 60.78, "Si": 3.92}, "how_its_cells_were_made": "The learned potential PET-MAD-S 1.6 cooled 6 melts of about 99 atoms (starting temperature 3600 to 4100 K) at 79 to 89 K/ps, with its pressure corrected to DFT's, to 45% of their starting temperature, and then to 300 K in a few ps. VASP, in r²SCAN+rVV10 without spin, then relaxed each glass's atoms and volume at 0 K. Springs kept the hot anions from pairing. So fast a quench leaves more disorder than a real glass has, and the composition may really crystallise or unmix.", "cell": "Number 6 of 6. One cell's values scatter about the glass's.", "atoms_in_the_cell": {"Al": 8, "Bi": 28, "O": 62, "Si": 4}, "structure": {"method": "A learned potential's quench, last relaxed in r²SCAN+rVV10 by our DFT code.", "cubic_cell_side_angstrom": 11.863, "positions_angstrom": {"Al": [[8.18, 11.44, 4.81], [6.62, 10.31, 6.7], [6.28, 7.67, 4.95], [6.26, 11.2, 9.1], [9.1, 6.65, 3.93], [4.53, 4.6, 9.54], [7.14, 4.82, 11.0], [6.27, 11.64, 0.19]], "Bi": [[3.21, 8.8, 4.15], [1.35, 0.71, 5.37], [9.93, 0.39, 1.96], [3.85, 0.2, 2.78], [10.82, 1.91, 10.35], [2.4, 1.79, 9.19], [9.89, 6.68, 0.52], [5.27, 3.19, 2.01], [0.64, 7.34, 6.53], [3.39, 9.72, 7.52], [9.57, 9.89, 11.17], [4.94, 1.27, 6.19], [6.04, 6.93, 8.0], [0.19, 3.71, 7.26], [0.94, 6.76, 2.29], [11.01, 9.42, 3.94], [3.63, 5.26, 5.96], [0.93, 7.87, 10.56], [0.27, 11.0, 8.75], [8.73, 3.68, 1.73], [4.9, 6.49, 1.9], [4.51, 8.77, 11.08], [8.36, 2.93, 7.8], [6.88, 3.99, 4.87], [1.32, 10.61, 0.7], [0.99, 2.19, 2.11], [9.43, 9.35, 7.64], [7.23, 9.39, 2.09]], "O": [[10.16, 0.03, 9.66], [5.87, 5.61, 10.09], [9.49, 0.69, 4.7], [1.26, 8.68, 8.08], [1.01, 8.4, 3.98], [2.44, 11.4, 8.46], [8.62, 8.34, 0.72], [10.61, 7.75, 10.73], [5.24, 2.58, 4.54], [3.01, 4.56, 10.39], [7.39, 10.06, 8.38], [3.09, 7.26, 5.87], [11.5, 2.24, 5.45], [8.64, 5.6, 11.22], [5.22, 8.02, 3.59], [2.16, 1.93, 3.92], [8.66, 5.46, 2.72], [0.82, 0.72, 10.17], [10.89, 8.96, 6.0], [4.45, 8.48, 8.97], [10.66, 10.47, 1.03], [0.04, 0.4, 2.84], [4.39, 5.39, 7.96], [0.79, 8.36, 0.93], [5.27, 4.93, 3.27], [1.2, 5.61, 0.28], [3.48, 11.75, 5.26], [8.98, 3.05, 5.65], [3.38, 6.91, 11.54], [6.57, 4.37, 0.76], [10.87, 6.31, 7.7], [9.52, 5.94, 5.46], [8.37, 10.21, 6.06], [7.27, 2.78, 2.9], [6.56, 11.77, 5.5], [10.42, 7.57, 3.21], [2.73, 10.29, 2.46], [3.6, 4.79, 1.15], [5.93, 6.19, 5.88], [8.45, 5.03, 7.77], [7.87, 10.97, 0.5], [2.5, 0.98, 1.22], [6.54, 3.03, 6.91], [1.64, 5.12, 6.84], [11.1, 1.61, 0.54], [4.99, 2.9, 9.69], [5.59, 10.82, 10.64], [5.22, 11.07, 7.67], [8.4, 10.62, 3.29], [3.0, 7.13, 2.74], [2.66, 9.62, 11.06], [8.48, 7.52, 7.34], [5.44, 11.05, 1.6], [7.52, 3.27, 10.17], [7.78, 7.78, 4.08], [10.17, 2.81, 3.23], [6.81, 0.99, 9.17], [1.79, 2.09, 7.04], [0.69, 3.13, 9.25], [6.18, 1.5, 11.7], [0.13, 9.89, 10.49], [5.88, 8.81, 6.23]], "Si": [[6.33, 2.15, 10.21], [2.76, 5.41, 11.74], [10.04, 2.23, 4.74], [9.38, 6.16, 7.05]]}}, "density": {"method": "The volume that VASP's r²SCAN+rVV10 gave after the learned potential's quench.", "known_error": "It was 4% from the measured density (root mean square) in 45 oxide glasses and dense films.", "g_per_cm3": 7.13}, "thermal_conductivity": {"method": "Calculated by the harmonic theory of Allen and Feldman, in r²SCAN+rVV10 without spin, by our plane-wave PAW DFT code. That relaxed the cell's atoms again at its volume, to 0.003 eV/Å, and found its force constants by perturbation theory, at 500 eV and Γ. They were interpolated to 4×4×4 wavevectors, with the long-ranged forces of the Born charges. A mode's diffusivity sums its couplings to the others by the heat flux, and we gave that sum's delta function a Gaussian's standard deviation of 0.9 meV, which is four spacings of the lower half of the modes. The modes have Bose–Einstein statistics, and the structure is frozen at every temperature. Anharmonicity, the long free paths of sound waves, any electrons' heat and a film's interfaces are left out.", "known_error": "It usually reads low, and it failed its check on films. For about 55 bulk oxide glasses at room temperature, it gave a median 0.8 of the measured value, and 0.65 to 1.1 for eight in ten. About a quarter of those were measured as diffusivities, which we multiplied by our own heat capacities. For 19 oxide and nitride films the median was 0.8 too, but that range was 0.5 to 1.6, and it predicted the changes between one laboratory's films no better than assuming none. In–Zn and In–Ga–Zn oxides read 0.45 to 0.75, and no oxide of Hf or Zr could be checked. Other temperatures are nearly unchecked, and the cold values can be much lower still, as Si₃N₄'s was at 100 K.", "at_300_k_w_per_m_k": 0.495, "along_x_y_and_z_at_300_k_w_per_m_k": [0.522, 0.478, 0.485], "by_temperature_w_per_m_k": {"100 K": 0.269, "150 K": 0.359, "200 K": 0.422, "250 K": 0.465, "300 K": 0.495, "400 K": 0.532, "500 K": 0.552, "600 K": 0.564}}, "dielectric_response": {"method": "Perturbation theory in r²SCAN+rVV10 by our DFT code, on a shifted 2×2×2 mesh, with the ions' part from the harmonic modes at Γ. One soft mode can dominate that part in a cell.", "known_error": "These weren't themselves checked against measurements. In 356 oxide cells both constants were a median 2% above those of a method in VASP, whose static constant erred by about 25% against measured oxides. That one was 1.6 to 1.8 times too high for five of nine films with much La or Zr, and only 0.4 to 0.6 of the four highest measured constants, those of Nb₂O₅, SrTa₂O₆, LaLuO₃ and a bismuth borate.", "electronic_dielectric_constant": 4.42, "static_dielectric_constant": 22.1, "mean_born_charges_e": {"Al": 2.9, "Bi": 3.8, "O": -2.31, "Si": 3.42}}, "run_times": ["r²SCAN+rVV10 relaxation, perturbation theory with a field and Allen–Feldman sums in our DFT code (102 atoms): 824 s on 16 vCPUs (AMD EPYC)."]}